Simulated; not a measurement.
{"formula": "Li3Ba2MgBi4", "space_group": "P-4m2", "property": "optical response and colour of a metal", "method": {"name": "r²SCAN+rVV10", "program": "dft", "known_error": "In our tests on 21 metals, its reflectance near 633 nm missed the measured one by 4 percentage points in the median, but by 19 to 28 in copper, TiN and AuAl₂, and in an earlier test by 38 in VN."}, "notes": ["The spectrum is that of independent particles, without local fields or spin–orbit coupling. The free electrons' damping isn't calculated, but taken as 0.1 eV. The transitions between bands are smeared by 0.1 eV, and their lifetimes, which would smooth peaks and dips, are left out.", "A reflectance is a flat surface's at normal incidence, and the colour is that of its mirror reflection in daylight. They and ε are means over polarisations. The film is free-standing and has that mean ε, and the sunlight is AM1.5G. The sphere is far smaller than the wavelength, and a value for a range is a mean over photon energy. The dip is the lowest clear local minimum from 390 to 750 nm, and its place is only rough.", "The lowest plasmon is taken as the first energy at which ε₁ rises through zero with an ε₂ under 2, or under 5 if that zero is sharp. The strongest peak of energy loss can lie far higher. Over 8 eV ε₁ often grazes zero, so the plasmon can be many eV wide, and another zero could have counted. Its energy hasn't been tested against measurement."], "structure": {"cell": {"a": 4.884, "c": 11.929}, "sites": [["Li", "1a", 0, 0, 0], ["Li", "2g", 0, 0.5, 0.3707], ["Ba", "2g", 0, 0.5, 0.7432], ["Mg", "1b", 0.5, 0.5, 0], ["Bi", "1c", 0.5, 0.5, 0.5], ["Bi", "1d", 0, 0, 0.5], ["Bi", "2g", 0, 0.5, 0.1387]], "relaxed_in": "r²SCAN+rVV10", "starting_structure": "a calculated one from the Alexandria database"}, "values": {"unscreened_plasma_energy_of_free_electrons_eV": 4.46, "least_unscreened_plasma_energy_over_polarisations_eV": 0.13, "polarisation_of_plasmon_and_onset": "across c", "lowest_plasmon_eV": 11.09, "interband_onset_eV": null, "reflectance_percent": {"450 nm": 39, "550 nm": 33, "633 nm": 26, "650 nm": 24}, "permittivity_at_633_nm": {"ε1": 8.8, "ε2": 3.5}, "dip_in_reflectance": {"wavelength_nm": 690, "reflectance_percent": 20}, "interband_ε2": {"0.5 eV": 0.12, "0.75 eV": 0.12, "1 eV": 0.6, "1.25 eV": 0.99, "1.5 eV": 1.9, "2 eV": 3.5, "3 eV": 17, "5 eV": 5.7}, "colour_CIELAB": {"L*": 64, "a*": -4, "b*": -10, "C*": 11}, "sunlight_absorbed_by_an_opaque_piece_percent": 54, "daylight_through_a_10_nm_film_percent": 49, "width_of_hyperbolic_range_eV": 1.16, "absorption_of_a_small_sphere_in_water_um2_per_um3": {"400 to 700 nm": 8.4, "700 to 1350 nm": 14}, "mean_interband_ε2_from_800_to_2500_nm": 0.72}, "ground_state": {"method": "r²SCAN+rVV10", "program": "dft", "energy_above_hull_meV_per_atom": 0, "magnetic_order": "none"}, "notes_on_the_results": {"notes": ["The free electrons' plasma energy is 4.46 eV (5.5 across c and 0.1 along c). The plasmon is given for light polarised across c, where the crystal conducts best. That polarisation's ε₁ first rises through zero at 1.62 eV, but with an ε₂ of 2.8 that is too damped to count as a plasmon. With such a loss a zero counts only if its width is under a fifth of its energy, and this one's width is 0.41 eV. The lowest zero that is sharp, or has little loss, is the plasmon at 11.09 eV.", "Up to 8 eV, the mean ε₂ of the transitions between bands has a local peak of 18 at 3.1 eV. For light polarised across c, the ε₂ of the transitions between bands is already over 1 at 0.3 eV, the lowest energy that is looked at, so no onset is given. But it falls under 1 higher up. Counting only energies below 5 eV, it stays there longest from 0.31 eV, and that stretch ends at 1.25 eV. A clear window, in which it stays under 1 just above the plasmon, is looked for only where the plasmon lies under 5 eV.", "At 633 nm, by axis, ε is 5.4 + 3.2i across c and 15 + 4.1i along c. Depending on the polarisation, it reflects 20% across c and 36% along c, a contrast of 16 points.", "Between 0.5 and 5 eV, a small sphere of it in water absorbs with its most prominent peak at 1.42 eV, where its cross-section for each volume is 40 μm² per μm³ and ε is −3.6 + 2.5i for the polarisation that absorbs most. By 5 eV that cross-section has risen further, to 93. The sphere's plasmon needs ε₁ near −3.5 and a small ε₂.", "From 0.3 eV, the lowest energy that is looked at, to 1.46 eV the crystal is hyperbolic: ε₁ is negative for one polarisation and positive for another, and in both larger in size than ε₂. The loss matters least at 0.81 eV, where ε is −35 + 5.8i across c and 12 + 0.14i along c. Its upper end is set by the negative ε₁, and just beyond it ε is −2.5 + 2.6i across c."]}, "run_times": {"this_property": ["r²SCAN+rVV10 single point with independent-particle optics (10 atoms, 256 k-points, 128-point k-mesh for the optics, 139 bands, k·p interpolation between the k-points): 2.8 min on 4 vCPUs (Intel Xeon)."]}}